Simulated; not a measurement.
{"series": "The Ir–Al system", "what_changes": "the share of Al, and with it the structure", "about": "These values are gathered from the members' own records, and the series may have further members that aren't given here. A pair of members is compared in the methods that have both. The methods disagree on it if two put it in opposite orders, each by more than any stated margin, and it's otherwise too close to tell if one is within that margin. Signs are counted likewise. A percentage is null where the mean size is within the margin. Agreement between methods doesn't show that they're right.", "quantities": [{"quantity": "the mean ρλ at 295 K, in 1e-16 Ω m²", "methods_and_checks": ["Plane-wave PAW DFT in our DFT code, on perfect crystals, each at its functional's own 0 K lattice."], "members": [{"member": "Cu (fcc), as the reference", "r²SCAN": 6.57, "PBEsol": 6.52, "RPBE": 6.92, "r²SCAN with spin–orbit coupling": 6.58, "LAK": 6.59, "TASK": 6.57, "HSE06": 6.58, "r²SCAN in VASP": 6.57}, {"member": "Ir (fcc)", "r²SCAN": 3.73, "PBEsol": 3.68, "RPBE": 3.77, "r²SCAN with spin–orbit coupling": 3.95, "LAK": 3.79, "TASK": 3.71, "HSE06": 3.91, "r²SCAN in VASP": 3.75}, {"member": "IrAl (CsCl type)", "r²SCAN": 24.0, "PBEsol": 22.8, "RPBE": 22.9, "r²SCAN with spin–orbit coupling": 25.4, "LAK": 26.5, "TASK": 24.2, "HSE06": 26.9}, {"member": "Al3Ir (space group P6_3/mmc)", "note": "Its lattice has imaginary harmonic phonons at 295 K in PBEsol and RPBE, of up to 3.6i meV. Whether the real crystal keeps this structure wasn't calculated.", "r²SCAN": 27.6, "PBEsol": 23.7, "RPBE": 24.6, "r²SCAN with spin–orbit coupling": 28.2, "LAK": 27.7, "TASK": 33.9, "HSE06": 28.8}], "agreement": {"margin": 0.05, "PBEsol against r²SCAN": {"on_each_member's_sign": {"agree": 4, "disagree": 0}, "on_each_pair's_order": {"agree": 6, "disagree": 0}, "mean_difference": -1.3, "mean_absolute_difference_as_percent_of_the_mean_size": 8.4, "mean_absolute_difference_in_changes_between_members_as_percent_of_their_mean_size": 14.3}, "RPBE against r²SCAN": {"on_each_member's_sign": {"agree": 4, "disagree": 0}, "on_each_pair's_order": {"agree": 6, "disagree": 0}, "mean_difference": -0.928, "mean_absolute_difference_as_percent_of_the_mean_size": 7.3, "mean_absolute_difference_in_changes_between_members_as_percent_of_their_mean_size": 12.6}, "r²SCAN with spin–orbit coupling against r²SCAN": {"on_each_member's_sign": {"agree": 4, "disagree": 0}, "on_each_pair's_order": {"agree": 6, "disagree": 0}, "mean_difference": 0.557, "mean_absolute_difference_as_percent_of_the_mean_size": 3.6, "mean_absolute_difference_in_changes_between_members_as_percent_of_their_mean_size": 5.1}, "LAK against r²SCAN": {"on_each_member's_sign": {"agree": 4, "disagree": 0}, "on_each_pair's_order": {"agree": 6, "disagree": 0}, "mean_difference": 0.67, "mean_absolute_difference_as_percent_of_the_mean_size": 4.3, "mean_absolute_difference_in_changes_between_members_as_percent_of_their_mean_size": 8.4}, "TASK against r²SCAN": {"on_each_member's_sign": {"agree": 4, "disagree": 0}, "on_each_pair's_order": {"agree": 6, "disagree": 0}, "mean_difference": 1.62, "mean_absolute_difference_as_percent_of_the_mean_size": 10.5, "mean_absolute_difference_in_changes_between_members_as_percent_of_their_mean_size": 21.5}, "HSE06 against r²SCAN": {"on_each_member's_sign": {"agree": 4, "disagree": 0}, "on_each_pair's_order": {"agree": 6, "disagree": 0}, "mean_difference": 1.07, "mean_absolute_difference_as_percent_of_the_mean_size": 6.9, "mean_absolute_difference_in_changes_between_members_as_percent_of_their_mean_size": 10.9}, "r²SCAN in VASP against r²SCAN": {"on_each_member's_sign": {"agree": 2, "disagree": 0}, "on_each_pair's_order": {"agree": 1, "disagree": 0}, "mean_difference": 0.01, "mean_absolute_difference_as_percent_of_the_mean_size": 0.2, "mean_absolute_difference_in_changes_between_members_as_percent_of_their_mean_size": 0.7}}}, {"quantity": "the bulk's mean phonon-limited resistivity at 295 K, in µΩ cm", "methods_and_checks": [{"for": ["Cu (fcc), as the reference", "Ir (fcc)"], "about": "Plane-wave PAW DFT in our DFT code, on perfect crystals, each at its functional's own 0 K lattice. The linearised Boltzmann equation was solved with harmonic phonons and their couplings from density-functional perturbation theory. It leaves out thermal expansion, anharmonicity, defects, and scattering by other electrons or by spins. A mean resistivity is that of the mean conductivity. A mean free path is the Fermi surface's ρλ over the resistivity, unless it's weighted by the current. This method passed its lab check on elemental metals. At room temperature the main method differed from the measured phonon-limited resistivities of 7 nonmagnetic cubic metals by 8% on average (6 too low), and gave no value for one hexagonal one. In the one magnet, whose scattering by spins it leaves out, it was 55% too low. It differed from less certain values for Ru by 13% on average (all too low)."}, {"for": ["IrAl (CsCl type)", "Al3Ir (space group P6_3/mmc)"], "about": "Plane-wave PAW DFT in our DFT code, on perfect crystals, each at its functional's own 0 K lattice. The linearised Boltzmann equation was solved with harmonic phonons and their couplings from density-functional perturbation theory. It leaves out thermal expansion, anharmonicity, defects, and scattering by other electrons or by spins. A mean resistivity is that of the mean conductivity. A mean free path is the Fermi surface's ρλ over the resistivity, unless it's weighted by the current. This method missed its lab check. At room temperature the main method differed from the measured phonon-limited resistivities of 10 compounds by a factor of 1.6 on average (7 too low). Studies of one compound can differ by 70%. It differed from 16 less certain values, most of which include defects' resistance, by a factor of 1.9 on average (15 too low)."}], "members": [{"member": "Cu (fcc), as the reference", "r²SCAN": 1.66, "PBEsol": 1.62, "RPBE": 1.87}, {"member": "Ir (fcc)", "r²SCAN": 4.66, "PBEsol": 4.25, "RPBE": 5.01, "r²SCAN with spin–orbit coupling": 5.33}, {"member": "IrAl (CsCl type)", "r²SCAN": 3.15, "PBEsol": 3.23, "RPBE": 3.63, "r²SCAN with spin–orbit coupling": 4.37}, {"member": "Al3Ir (space group P6_3/mmc)", "note": "Its lattice has imaginary harmonic phonons at 295 K in PBEsol and RPBE, of up to 3.6i meV. Whether the real crystal keeps this structure wasn't calculated.", "r²SCAN": 25.7, "r²SCAN with spin–orbit coupling": 30.3}], "agreement": {"margin": 0.05, "PBEsol against r²SCAN": {"on_each_member's_sign": {"agree": 3, "disagree": 0}, "on_each_pair's_order": {"agree": 3, "disagree": 0}, "mean_difference": -0.123, "mean_absolute_difference_as_percent_of_the_mean_size": 5.6, "mean_absolute_difference_in_changes_between_members_as_percent_of_their_mean_size": 16.3}, "RPBE against r²SCAN": {"on_each_member's_sign": {"agree": 3, "disagree": 0}, "on_each_pair's_order": {"agree": 3, "disagree": 0}, "mean_difference": 0.347, "mean_absolute_difference_as_percent_of_the_mean_size": 11.0, "mean_absolute_difference_in_changes_between_members_as_percent_of_their_mean_size": 9.0}, "r²SCAN with spin–orbit coupling against r²SCAN": {"on_each_member's_sign": {"agree": 3, "disagree": 0}, "on_each_pair's_order": {"agree": 3, "disagree": 0}, "mean_difference": 2.16, "mean_absolute_difference_as_percent_of_the_mean_size": 19.4, "mean_absolute_difference_in_changes_between_members_as_percent_of_their_mean_size": 17.4}}}, {"quantity": "the mean resistivity of a 10 nm square line with diffuse walls at 295 K, in µΩ cm", "methods_and_checks": ["Plane-wave PAW DFT in our DFT code, on perfect crystals, each at its functional's own 0 K lattice. Each film or square line is a flawless single crystal at 295 K, with the bulk's bands, and with walls that are assumed to scatter every electron diffusely. Grain boundaries, liners, surface states and confinement are left out, so the narrowest widths only show that model's limit. It's solved in the relaxation-time approximation, in which each state takes the transport time of the nearest patch of the Fermi surface in the bulk's full Boltzmann solution for scattering by phonons. A mean is over 192 evenly spread orientations, as for long grains in series. This model passed its lab check on elemental metals' films. With diffuse faces the main method differed from 16 measured rises in resistivity of thin single-crystal films, of 6 elemental metals and nearly all from one laboratory, by 39% on average (12 too low), where our limit for passing is 50%, and gave about half of the one magnet's. It differed from 12 less certain values by a factor of 1.5 on average. An earlier study of this model missed a stricter limit on more films. Lines are unchecked. No compound has a firm check."], "members": [{"member": "Cu (fcc), as the reference", "r²SCAN": 8.12, "PBEsol": 8.03, "RPBE": 8.68}, {"member": "Ir (fcc)", "r²SCAN": 8.22, "PBEsol": 7.77, "RPBE": 8.6, "r²SCAN with spin–orbit coupling": 9.05}, {"member": "IrAl (CsCl type)", "r²SCAN": 29.9, "PBEsol": 28.7, "RPBE": 29.4, "r²SCAN with spin–orbit coupling": 32.8}, {"member": "Al3Ir (space group P6_3/mmc)", "note": "Its lattice has imaginary harmonic phonons at 295 K in PBEsol and RPBE, of up to 3.6i meV. Whether the real crystal keeps this structure wasn't calculated.", "r²SCAN": 68.1, "r²SCAN with spin–orbit coupling": 72.9}], "agreement": {"margin": 0.2, "PBEsol against r²SCAN": {"on_each_member's_sign": {"agree": 3, "disagree": 0}, "on_each_pair's_order": {"agree": 2, "disagree": 0, "too_close_to_tell": 1}, "mean_difference": -0.58, "mean_absolute_difference_as_percent_of_the_mean_size": 3.8, "mean_absolute_difference_in_changes_between_members_as_percent_of_their_mean_size": 5.1}, "RPBE against r²SCAN": {"on_each_member's_sign": {"agree": 3, "disagree": 0}, "on_each_pair's_order": {"agree": 2, "disagree": 0, "too_close_to_tell": 1}, "mean_difference": 0.147, "mean_absolute_difference_as_percent_of_the_mean_size": 3.1, "mean_absolute_difference_in_changes_between_members_as_percent_of_their_mean_size": 4.9}, "r²SCAN with spin–orbit coupling against r²SCAN": {"on_each_member's_sign": {"agree": 3, "disagree": 0}, "on_each_pair's_order": {"agree": 3, "disagree": 0}, "mean_difference": 2.84, "mean_absolute_difference_as_percent_of_the_mean_size": 8.0, "mean_absolute_difference_in_changes_between_members_as_percent_of_their_mean_size": 6.6}}}]}